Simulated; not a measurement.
{"formula": "La2Cu3Ga", "space_group": "Imm2", "property": "Bader charges", "method": {"name": "r²SCAN, with Bader's analysis of the density", "program": "our DFT code", "known_error": "In our tests on over 100 crystals, our DFT code's and VASP's mean charges of an element differed by 0.01 e in the median, and by about 0.3 e at most, in perchlorates, where our DFT code's match a calculation with all the electrons."}, "notes": ["A Bader charge is not an oxidation state: in a salt it's usually smaller, and in an alloy it also counts how the atoms share the space.", "Our own script averages the atoms' charges, and gives any maximum of the density on a bond between two like atoms of a non-metal or metalloid to those atoms.", "Electrons between the atoms, as in an electride, count as an atom's unless the density has a maximum there."], "structure": {"cell": {"a": 4.012, "b": 4.235, "c": 15.305}, "sites": [["La", "2a", 0, 0, 0], ["La", "2b", 0, 0.5, 0.2558], ["Cu", "2a", 0, 0, 0.4228], ["Cu", "2a", 0, 0, 0.5862], ["Cu", "2b", 0, 0.5, 0.8327], ["Ga", "2b", 0, 0.5, 0.6649]], "relaxed_in": "r²SCAN", "starting_structure": "a calculated one from the Alexandria database"}, "values": {"mean_charges_e": {"La": 1.43, "Cu": -0.72, "Ga": -0.7}, "mean_basin_volumes_Å3": {"La": 23.5, "Cu": 20.2, "Ga": 22.5}}, "ground_state": {"method": "r²SCAN", "program": "our DFT code", "energy_above_hull_meV_per_atom": 40, "magnetic_order": "none"}, "run_times": {"this_property": ["Our DFT code, r²SCAN single point with Bader charges (6 atoms, 720 k-points): 1.8 min on 4 vCPUs (Intel Xeon)."]}}